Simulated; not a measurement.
{"formula": "Sr2CoNbO6", "space_group": "Fm-3m", "property": "refractive index and optical absorption", "method": {"name": "r²SCAN+U by independent particles, moved to HSE06's gap, without excitons, local fields, phonons or spin–orbit coupling", "program": "dft"}, "notes": ["The onsets share the error of HSE06's gap. In our tests on eight compounds of Cr, Fe, Co or Ni without moments, HSE06's gap was always wider than the measured one, by 0.5 to 2.3 eV, about as much as it lay above plain r²SCAN's.", "The remaining notes are on the crystal's structure and ground state.", "In a compound of low-spin Fe, Co or Ni without moments, the gap in r²SCAN+U can be too wide as well as too narrow."], "caution": "Some of these results are doubtful; see the notes after them.", "structure": {"cell": {"a": 7.771}, "sites": [["Sr", "8c", 0.25, 0.25, 0.25], ["Co", "4a", 0, 0, 0], ["Nb", "4b", 0.5, 0.5, 0.5], ["O", "24e", 0.2462, 0, 0]], "relaxed_in": "r²SCAN+U (U = 2.3 eV on Co)", "starting_structure": "a calculated one from the Alexandria database"}, "values": {"refractive_index_at_long_wavelengths": 2.23, "electronic_permittivity": 4.96, "refractive_index_at_589_nm": 2.3, "abbe_number": 22, "onset_of_direct_absorption_at_1_per_μm_eV": 3.94, "onset_above_band_gap_eV": 0.14, "onset_of_direct_absorption_at_10_per_μm_eV": 4.36, "direct_absorption_at_589_nm_per_μm": 0, "efficiency_of_an_ideal_solar_cell_0.5_μm_thick_by_direct_absorption_percent": 0.1}, "ground_state": {"method": "r²SCAN+U", "program": "dft", "energy_above_hull_meV_per_atom": 0, "magnetic_order": "none"}, "notes_on_the_results": {"notes": ["The shift to HSE06's gap, of 1.33 eV, is probably set by d or f levels. It would then be false for the other transitions, and this spectrum far from the real one.", "Every transition is moved up by 1.33 eV, which makes the least direct gap 3.80 eV, as in HSE06. That is also its band gap, to within 0.02 eV.", "The transition across r²SCAN+U's least direct gap, at X, is forbidden or nearly so: its Kane energy 2|p|²/m is under 0.01 eV. The first transition at that point whose mean Kane energy is 1 eV or more lies 0.96 eV higher.", "Up to 11 eV, the mean ε₂, smoothed by 0.1 eV, has peaks of 4.7 at 4.8 eV, 11 at 6.1 eV and 4.5 at 10.3 eV.", "If this gap lies between the filled and the empty d levels of Co, HSE06 may overstate it, since in pyrite it sets such levels over 1 eV farther apart than GW does (Zhang and Jiang, 2021, Front. Chem. 9, 747972). The onsets would then be too high, and the index too low."], "on_the_method": {"known_error": "In our test on pyrite, in which so large a shift was set by d levels, this method put the edge of absorption over 1 eV too high."}}, "run_times": {"this_property": ["HSE06 single point with band energies (10 atoms, 5×5×5 k-mesh, bands at 3 k-points): 11 s on 16 vCPUs (AMD EPYC).", "r²SCAN+U single point with independent-particle optics, 2 runs (10 atoms, 7×7×7 k-mesh): 11 s (1 k-point for the optics, 35 empty bands) and 91 s (48 empty bands, k·p interpolation between the k-points) on 4 vCPUs (AMD EPYC).", "Together these used 9.7 vCPU-minutes."]}}